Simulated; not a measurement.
{"formula": "HfGa3", "space_group": "I4/mmm", "property": "vacancy", "of": {"defect": "Hf vacancy", "charge": 0}, "method": {"name": "r²SCAN supercell, relaxed in a fixed cell", "program": "dft", "known_error": "In 25 pure metals the vacancy's energy was 0.3 eV from the measured one on average and up to 1.1 eV off; no alloy or metallic compound was checked, and of magnetic compounds only two oxides, whose O vacancies were 0.3 and 0.9 eV too high."}, "notes": ["It is in a supercell of 48 atoms that repeats every 9.3 Å.", "Its cell was run without spin, so no moment was looked for.", "In the compound the chemical potential of Hf is at most its element's, and wherever it is lower, the vacancy costs less by as much.", "The values leave out spin–orbit coupling."], "values": {"formation_energy_with_its_atom_put_in_its_element_eV": 2.31, "the_same_with_no_atom_moved_eV": 2.99, "element_as": "hcp Hf (space group P6_3/mmc)", "change_of_net_moment_muB": null}, "structure": {"cell": {"a": 3.858, "c": 9.023}, "sites": [["Hf", "2a", 0, 0, 0], ["Ga", "2b", 0, 0, 0.5], ["Ga", "4d", 0, 0.5, 0.25]], "relaxed_in": "r²SCAN", "starting_structure": "a measured one from the Crystallography Open Database"}, "ground_state": {"method": "r²SCAN", "program": "dft", "energy_above_hull_meV_per_atom": 0, "magnetic_order": "none"}, "notes_on_the_results": {"notes": ["Relaxing moves the nearest atoms: 12 Ga by between 0.28 Å inwards and 0.05 Å outwards.", "A learned potential (PET-OMat) gave DFT its first guess, and found no other low minimum by pushing the atoms around this vacancy."]}, "run_times": {"this_property": ["The learned potential PET-OMat, relaxations of a supercell with a vacancy (47 atoms, 1 defect position): 41 s on 16 vCPUs (Intel Xeon).", "r²SCAN relaxation in a fixed cell, 2 runs (24 k-points, 5 steps): 27 s (47 atoms) and 27 s (48 atoms) on 16 vCPUs (AMD EPYC).", "r²SCAN single point, 3 runs: from 18 s (4 atoms, 2,016 k-points) to 89 s (47 atoms, 168 k-points) on 16 vCPUs (AMD EPYC), summing to 2.1 min.", "r²SCAN single point (4 atoms, 288 k-points): 6 s on 4 vCPUs (AMD EPYC).", "Together these used 60 vCPU-minutes.", "Its runs, timed or not, include those on the perfect crystal, but not any shared ones behind its element's energy."]}}